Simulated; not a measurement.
{"fragment": "Mo(N(CH3)2)4", "formula": "MoC8H24N4", "covered_by": "Zn*, 25 in the cell, or 14.3 a nm²", "face": "Mo(110)", "about": "Part of a network of reactions for the thermal atomic layer deposition of Mo on itself. The slab was cut from the crystal at rev-vdW-DF2's lattice (a = 3.149 Å), and is 6.7 Å thick, with its lowest 50% of atoms held. In rev-vdW-DF2's tests of this slab with Cl, CO and an adatom, a finer k-mesh than the energies' moved an energy of adsorption by up to 0.03 eV (1.5%), a wider cell (where the site was the same) by 0.02 eV (0.8%), and more held layers by 0.02 eV (0.9%), where the percentages are of those energies' mean size. ", "method": "Plane-wave PAW DFT in our DFT code. rev-vdW-DF2 made the structures and vibrations, from starts that learned potentials proposed, and r²SCAN+rVV10, optB88-vdW and RPBE are single points on those structures. optB88-vdW is close kin to rev-vdW-DF2, so their agreement shows little. RPBE has no dispersion, so it binds large fragments too weakly, to the slab and to each other. A star marks what is adsorbed. Energies are electronic, with no zero-point energy unless they say so. PET-MAD ran with D3 dispersion. The slab is Mo100, with its lowest 50 atoms held, in a cell of 1.75 nm² by 30 Å, with a dipole correction. Its k-mesh is 2×2 shifted for structures and 3×3 for energies, which are extrapolated from a Gaussian smearing of 0.2 eV. Each energy had a search for lower electronic states. rev-vdW-DF2's also tested for a magnet, and the other methods have spin only where it found one. In a bond or a structure the slab's atoms are marked (s) and the layer's (l), and z is from the slab's highest atom under the layer alone. Atoms count as bonded within 1.22 times the sum of their covalent radii plus 0.1 Å, and hollows of different stacking aren't told apart. Wavenumbers are with the slab held still, so by the reduced mass the stretch of a bond to one of its atoms is too low, by up to about half where that atom is much the lighter. The layer is held still too, so the stretch of a heavy atom's bond to one of its light atoms can be several times too low. The layer serves as the surface. Its atoms stay near their places in the lowest arrangement found in which all touch the slab, and none of the slab's moves by over about 1.8 Å. Each energy is taken against that layer alone. Whatever the equation names is added to the whole layer. Whether such a layer would form, or last at a process's temperature, isn't tested here.", "the_layer_alone_in_rev-vdW-DF2": {"copies_by_their_bonds": {"Zn to 4 Mo": 25}, "contacts_of_bonding_length_between_copies": {"Zn–Zn": 50}}, "known_errors": ["Against 9 binding energies of H, O and small molecules on Ru, Rh and Ir, derived from measurements, the mean absolute error was 0.33 eV (29% of the mean size) in rev-vdW-DF2, 0.49 (43%) in r²SCAN+rVV10, 0.33 (29%) in optB88-vdW and 0.29 (25%) in RPBE. In rev-vdW-DF2, all of them were too strong. RPBE's error is mostly that of NH₃ and two alkanes, which it binds too weakly or not at all. In rev-vdW-DF2, 7 differences between them of over 0.2 eV (0.61 on average) were 25% off, and 100% had the right sign. So rev-vdW-DF2 missed our pass mark (0.2 eV and 25%, with differences under 50% off and 85% right in sign). Trends between faces are barely tested. No measured case had a halogen, a precursor or a large ligand, or was on Mo or a compound.", "In all 26 whole reactions that were checked against tabulated enthalpies (of metal halides, carbonyls and RuO₄), all four methods put the way from the gaseous precursor to the film too far uphill, by a mean 1.6 to 1.9 eV a molecule (47% to 57% of the mean size). Their spread doesn't show this error, and how it's shared among the steps is unknown.", "That check is of clean faces. Among spectators only two values were checked, water's binding among O on Ru and CO's barrier to burning among O on Rh (with 0.44 of a layer, against the measured 0.5), and the mean absolute error was 0.18 eV (20% of the mean size) in rev-vdW-DF2, 0.33 (37%) in r²SCAN+rVV10, 0.18 (21%) in optB88-vdW and 0.27 (30%) in RPBE. These are too few for a pass.", "A lower arrangement may exist. A fragment that is no step's reactant has seldom had such a start.", "Of 161 random states and tops on covered faces, a search twice as long from another seed found one lower by over 0.1 eV for 29 (18%), by 1.12 eV at most, and only a higher one for 25. It found one for 1 of the 2 that had none.", "In 14 random cases with no spin in the narrower cells, VASP's r²SCAN+rVV10 gave the saddles' heights over their two ends within 0.008 eV of this program's on average (1.0% of their mean size), and 0.04 eV at worst."], "search": "The learned potential PET-MAD relaxed 112 starts, and then 96 changes to the lowest. The starts brought the free molecule down onto the layer, so a lower form may lie behind a barrier. Another learned potential relaxed the lowest again, with more starts. DFT relaxed 4 of the proposed structures.", "reaction": "Mo(N(CH3)2)4(g) → Mo(N(CH3)2)4*", "its_energy_eV": {"covered": {"rev-vdW-DF2": -0.98, "r²SCAN+rVV10": -1.12, "optB88-vdW": -1.14, "RPBE": -0.12, "range": "1.02 eV, 121% of their mean size (0.16 eV without RPBE)", "signs": "agree"}, "clean": {"rev-vdW-DF2": -4.01, "r²SCAN+rVV10": -4.4, "optB88-vdW": -3.98, "RPBE": -0.48}}, "rise_from_the_clean_face_eV": {"rev-vdW-DF2": 3.03, "r²SCAN+rVV10": 3.29, "optB88-vdW": 2.84, "RPBE": 0.35, "range": "2.94 eV, 124% of their mean size (0.45 eV without RPBE)", "signs": "agree"}, "in_rev-vdW-DF2": {"bonded": "no bond to the slab", "bonded_on_the_clean_face": "Mo to 4 Mo; N to 1 Mo (×3)", "bonds_to_the_slab_Å": "none, and the nearest contact is 2.89 Å", "own_bonds_Å": {"Mo1–N6": 1.93, "C2–N6": 1.46, "N6–C7": 1.46, "Mo1–N15": 1.95, "C11–N15": 1.46, "N15–C16": 1.46, "Mo1–N24": 1.93, "C20–N24": 1.46, "N24–C25": 1.46, "Mo1–N33": 1.93, "C29–N33": 1.46, "N33–C34": 1.46}, "bader_charge_e": 0.31, "bader_charges_e": {"Mo1": 1.9, "C2": 0.31, "N6": -1.06, "C7": 0.33, "C11": 0.33, "N15": -1.06, "C16": 0.33, "C20": 0.32, "N24": -1.06, "C25": 0.32, "C29": 0.33, "N33": -1.06, "C34": 0.31}, "work_function_eV": {"the_layer_alone": 4.58, "with_it": 3.19}, "moment_of_the_cell_μB": 0.48, "wavenumbers_cm-1": "25 30 42 44 48 55 73 76 85 88 92 94 97 101 115 157 161 192 204 204 206 210 214 217 242 243 266 268 271 282 330 337 338 353 357 543 563 565 577 919 921 929 934 1018 1019 1019 1024 1046 1049 1052 1057 1091 1091 1107 1108 1122 1129 1133 1145 1223 1225 1225 1228 1375 1378 1378 1383 1400 1401 1404 1407 1409 1414 1419 1423 1428 1429 1430 1431 1433 1434 1440 1441 1444 1449 1453 1456 2858 2863 2863 2864 2872 2877 2883 2885 2908 2910 2912 2913 2914 2916 2925 2926 2998 3001 3002 3003 3005 3006 3009 3010", "structure_Å": "Mo1 0.00 0.00 7.47; C2 -0.32 -2.40 5.72; H3 -0.73 -1.61 5.07; H4 -1.05 -3.23 5.74; H5 0.60 -2.79 5.24; N6 -0.07 -1.89 7.06; C7 0.51 -2.90 7.93; H8 1.45 -3.31 7.51; H9 0.72 -2.49 8.93; H10 -0.19 -3.75 8.05; C11 0.04 1.44 10.10; H12 -0.83 2.09 10.30; H13 0.49 1.17 11.08; H14 0.78 2.01 9.52; N15 -0.34 0.23 9.37; C16 -1.35 -0.54 10.09; H17 -2.26 0.05 10.29; H18 -1.64 -1.43 9.50; H19 -0.96 -0.88 11.06; C20 -1.26 2.37 6.17; H21 -1.44 2.56 5.09; H22 -0.27 2.77 6.42; H23 -2.03 2.93 6.74; N24 -1.33 0.94 6.44; C25 -2.65 0.39 6.15; H26 -2.89 0.50 5.07; H27 -2.69 -0.69 6.39; H28 -3.44 0.91 6.72; C29 2.90 0.50 7.95; H30 3.46 1.45 8.08; H31 3.61 -0.24 7.52; H32 2.58 0.15 8.93; N33 1.75 0.71 7.07; C34 2.15 1.14 5.74; H35 1.27 1.26 5.09; H36 2.83 0.42 5.25; H37 2.68 2.12 5.78"}, "notes": ["Mo(N(CH3)2)4* is bound differently on the clean face (Mo to 4 Mo; N to 1 Mo (×3)), so the two faces' values are of unlike states."], "doubts": ["Some of these results are doubtful; see the notes after them."], "notes_on_the_results": {"doubts": ["In rev-vdW-DF2 1 of 4 starts of Mo(N(CH3)2)4* on the clean face didn't stay as they were. The lowest of those became Mo(N(CH3)2)3* + N(CH3)2*, 0.15 eV above the given state, which may be short-lived."]}, "run_times": ["a search for a fragment's layers with the learned potential PET-MAD (137 atoms): 2,254 s on 16 vCPUs (AMD EPYC).", "anneals by molecular dynamics, and relaxations with a learned potential, and not DFT (125 atoms): 164 s on one shared H100.", "relaxations with a learned potential, and not DFT, 2 runs (125 to 162 atoms): 1 to 29 s each on one shared H100.", "rev-vdW-DF2 relaxation of a slab in our DFT code, 5 runs (125 to 162 atoms): 340 to 3,593 s each on 16 vCPUs (Intel Xeon).", "rev-vdW-DF2 single point on a slab in our DFT code, with a search for lower electronic states, 2 runs (125 atoms): 141 to 815 s each on 16 vCPUs (AMD EPYC, Intel Xeon).", "a search for a fragment's poses with the learned potential PET-MAD (162 atoms): 1,086 s on 16 vCPUs (AMD EPYC).", "a run of our DFT code that needed more memory (125 atoms): 448 s on 16 vCPUs (Intel Xeon).", "rev-vdW-DF2 single point on a slab in our DFT code, with a search for lower electronic states, 2 runs (125 to 162 atoms): 629 to 2,373 s each on 32 vCPUs (Intel Xeon).", "r²SCAN+rVV10 single point on a slab in our DFT code, with a search for lower electronic states (125 atoms): 1,490 s on 16 vCPUs (AMD EPYC).", "optB88-vdW single point on a slab in our DFT code, with a search for lower electronic states (125 atoms): 307 s on 16 vCPUs (Intel Xeon).", "RPBE single point on a slab in our DFT code, with a search for lower electronic states (125 atoms): 145 s on 16 vCPUs (AMD EPYC).", "rev-vdW-DF2 force constants of an adsorbate by finite differences in our DFT code, 7 runs (162 atoms): 4,129 to 13,757 s each on 16 vCPUs (AMD EPYC, Intel Xeon).", "r²SCAN+rVV10 single point on a slab in our DFT code, with a search for lower electronic states (162 atoms): 648 s on 32 vCPUs (AMD EPYC).", "optB88-vdW single point on a slab in our DFT code, with a search for lower electronic states (162 atoms): 471 s on 32 vCPUs (AMD EPYC).", "RPBE single point on a slab in our DFT code, with a search for lower electronic states (162 atoms): 632 s on 32 vCPUs (AMD EPYC)."]}